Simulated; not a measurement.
{"formula": "Zr5CSb3", "space_group": "P6_3/mcm", "property": "optical response and colour of a metal", "method": {"name": "r²SCAN", "program": "dft", "known_error": "In our tests on 21 metals, its reflectance near 633 nm missed the measured one by 4 percentage points in the median, but by 19 to 28 in copper, TiN and AuAl₂, and in an earlier test by 38 in VN."}, "notes": ["The spectrum is that of independent particles, without local fields or spin–orbit coupling. The free electrons' damping isn't calculated, but taken as 0.1 eV. The transitions between bands are smeared by 0.1 eV, and their lifetimes, which would smooth peaks and dips, are left out.", "A reflectance is a flat surface's at normal incidence, and the colour is that of its mirror reflection in daylight. They and ε are means over polarisations. The film is free-standing and has that mean ε, and the sunlight is AM1.5G. The sphere is far smaller than the wavelength, and a value for a range is a mean over photon energy.", "The lowest plasmon is taken as the first energy at which ε₁ rises through zero with an ε₂ under 2, or under 5 if that zero is sharp. The strongest peak of energy loss can lie far higher. Over 8 eV ε₁ often grazes zero, so the plasmon can be many eV wide, and another zero could have counted. Its energy hasn't been tested against measurement."], "values": {"unscreened_plasma_energy_of_free_electrons_eV": 2.22, "least_unscreened_plasma_energy_over_polarisations_eV": 1.85, "polarisation_of_plasmon_and_onset": "along c", "lowest_plasmon_eV": 18.22, "interband_onset_eV": null, "reflectance_percent": {"450 nm": 50, "550 nm": 49, "633 nm": 52, "650 nm": 52}, "permittivity_at_633_nm": {"ε1": 5.3, "ε2": 22}, "interband_ε2": {"0.5 eV": 67, "0.75 eV": 41, "1 eV": 32, "1.25 eV": 24, "1.5 eV": 24, "2 eV": 22, "3 eV": 14, "5 eV": 12}, "colour_CIELAB": {"L*": 76, "a*": 2, "b*": 0, "C*": 2}, "sunlight_absorbed_by_an_opaque_piece_percent": 46, "daylight_through_a_10_nm_film_percent": 23, "width_of_hyperbolic_range_eV": 0.0, "absorption_of_a_small_sphere_in_water_um2_per_um3": {"400 to 700 nm": 13, "700 to 1350 nm": 5.3}, "mean_interband_ε2_from_800_to_2500_nm": 34}, "structure": {"cell": {"a": 8.406, "c": 5.871}, "sites": [["Zr", "4d", "1/3", "2/3", 0], ["Zr", "6g", 0.2202, 0, 0.25], ["C", "2b", 0, 0, 0], ["Sb", "6g", 0.5958, 0, 0.25]], "relaxed_in": "r²SCAN", "starting_structure": "a calculated one from the Materials Project"}, "ground_state": {"method": "r²SCAN", "program": "dft", "energy_above_hull_meV_per_atom": 0, "magnetic_order": "none"}, "notes_on_the_results": {"notes": ["The free electrons' plasma energy is 2.22 eV (1.9 across c and 2.8 along c). The plasmon is given for light polarised along c, where the crystal conducts best. That polarisation's ε₁ first rises through zero at 1.23 eV, but with an ε₂ of 22 that is too damped to count as a plasmon. The lowest zero that is sharp, or has little loss, is the plasmon at 18.22 eV.", "For light polarised along c, the ε₂ of the transitions between bands is already over 1 at 0.3 eV, the lowest energy that is looked at, so no onset is given. A clear window, in which it stays under 1 just above the plasmon, is looked for only where the plasmon lies under 5 eV.", "The absorption of a small sphere of it in water has no strong, clear peak between 0.5 and 5 eV, but rises to 40 μm² per μm³ by 5 eV. The sphere's plasmon needs ε₁ near −3.5 and a small ε₂.", "From 3.47 eV to 4.33 eV, ε₁ is negative for one polarisation and positive for another, and that is the widest of several such stretches. But to count as hyperbolic it has to be larger in size than ε₂ in both, and no such range is 0.05 eV wide. Within that stretch it comes nearest at 4.04 eV, where ε is 2.5 + 13i across c and −3.2 + 12i along c."]}, "run_times": {"this_property": ["r²SCAN single point with independent-particle optics (18 atoms, 200 k-points, 153 empty bands): 34 min on 4 vCPUs (AMD EPYC)."]}}